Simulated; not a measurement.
{"material": "amorphous Al₀.₉Si₀.₁O₁.₅₅ on monolayer MoS₂", "family": "amorphous insulators on monolayer channels", "design": {"channel": "MoS2", "host": "Al", "guest": "Si", "share": 0.1, "nitrogen": 0}, "what": "one periodic stack of amorphous Al₀.₉Si₀.₁O₁.₅₅ and monolayer MoS₂, with two interfaces", "formula": "Al48Mo12H8O86S24Si5", "method": "A stack is periodic, with one perfect trigonal prismatic sheet of 12 formula units between the two faces of a film of the insulator. The film was melted and quenched alone by the learned potential PET-MAD, with every mass set to 25 u, and four hydrogens on each face, which extra anions balance (two H₂O in an oxide). Restraints kept it within 21 Å, the anions apart, and each hydrogen on an anion near its face. That potential, with D3's dispersion, laid the sheet on the film and set the stack's height. Then r²SCAN+rVV10 relaxed its atoms for up to about eight steps at Γ, and r²SCAN at one other k-point lined up the sheet and the film's middle by the potentials at their atoms. The insulator's edges are medians over 6 cells of the glass alone, which PET-MAD quenched and r²SCAN relaxed. They are from PBE0 with 1/ε∞ of exact exchange, in one snapshot of PET-MAD's zero-point and 300 K vibrations. The sheet is cut from the 2H crystal, as r²SCAN+rVV10 relaxes that. Its edges are the free sheet's in HSE06, each moved as spin–orbit coupling moves r²SCAN's. The code is our DFT code, but for the crystal, the spin–orbit shifts and the glass's ε∞, which are VASP's.", "check_against_measurements": {"summary": "This method failed its check, against 20 barriers for holes by photoemission on MoS₂ and WS₂ of one or more layers. A change of insulator was 1.31 eV off (root mean square), where 0.5 was allowed and predicting no change gives 1.28. The values were 1.0 eV off, and the worst, one each of TiO₂ and ZnO, 2.5 eV. Three changes of channel on silica were 0.95 eV off, against 0.57. Six conduction edges by internal photoemission were from 0.4 eV too low to 1.4 eV too high. These figures are from before hydrogen was tethered to the anions in the melt. The channel's gap, which the barrier for electrons subtracts, is unchecked, as are the density, the permittivity and the bonds.", "properties": {}}, "caveats": ["The barriers rest on the dipoles of the film's faces, which the potential and the assumed amount of hydrogen set, and the standard errors leave that out. The potential feels no long-range field, and nothing keeps a film unpolarised. So a stack's barriers are for the film's middle, between faces whose own can differ by 2 eV. An insulator that is grown on a sheet may meet it quite differently, and its screening of the sheet's gap isn't included.", "A stack has a gap if r²SCAN gives it over 0.3 eV at its one k-point. The others are averaged in, and the mean is unsound if they are the majority.", "By our own rule, a cell is partly crystallised if its cations' strongest Bragg peak is over half a perfect crystal's. Glassy ones have 0.15 to 0.4 of it, and some lie between.", "The hybrid's gaps of these glasses can miss those of real films by about 2 eV either way. Silica's is 9.9 eV against a measured 8.9 (Afanas'ev and Stesmans, 2000).", "The quick quench leaves defects in some films, such as molecules of water, or silicon with under four anions."], "against_photoemission": "This very pair wasn't compared. In the check's Al₂O₃ on monolayer MoS₂, the insulator's conduction edge over the channel's valence edge is 0.31 eV above one group's measured value, and the barrier for holes is 0.61 eV below one group's measured value. In the check's Al₂O₃ on multilayer MoS₂, the barrier for holes is within 0.1 eV of the median of 2 series of measurements (whose values span 0.0 eV). This design may miss by another amount.", "this_stack": {"electron_barrier_ev": 1.756, "hole_barrier_ev": 3.654, "r2scan_gap_at_one_k_point_ev": 2.136}, "mean_of_all_stacks": {"electron_barrier_ev": 2.231, "hole_barrier_ev": 3.182, "percent_with_a_gap": 93.75}, "partly_crystallised": false, "strongest_bragg_peak_of_the_cations": 0.241, "closest_pair_across_without_hydrogen": {"atoms": "S–O", "angstrom": 2.82}, "hydrogens_on_no_anion": 0, "oxygens_with_two_or_more_hydrogens": 1, "silicons_with_under_four_anions": 0, "quench_ps": 13.8, "structure_from_learned_potential": {"lattice_angstrom": [[11.0, 0.0, 0.0], [-5.5, 9.526, 0.0], [0.0, 0.0, 27.351]], "sites_fractional": [["Mo", 0.1726, 0.6684, 0.0534], ["S", 0.8379, 0.3332, 0.9963], ["S", 0.8382, 0.3358, 0.1101], ["Mo", 0.339, 0.0028, 0.0532], ["S", 0.0063, 0.6683, 0.9961], ["S", 0.0032, 0.6672, 0.1091], ["Mo", 0.1722, 0.1697, 0.0529], ["S", 0.8384, 0.8358, 0.9963], ["S", 0.8393, 0.8359, 0.11], ["Mo", 0.3399, 0.5025, 0.0542], ["S", 0.0051, 0.1691, 0.9963], ["S", 0.0055, 0.1684, 0.11], ["Mo", 0.5064, 0.8358, 0.0535], ["S", 0.1749, 0.5024, 0.9977], ["S", 0.1721, 0.5024, 0.1107], ["Mo", 0.5048, 0.335, 0.0531], ["S", 0.1725, 0.0029, 0.9961], ["S", 0.1716, 0.0036, 0.1094], ["Mo", 0.6717, 0.669, 0.0532], ["S", 0.3389, 0.3368, 0.9966], ["S", 0.3385, 0.3346, 0.1103], ["Mo", 0.8387, 0.0023, 0.0532], ["S", 0.5046, 0.6687, 0.9968], ["S", 0.5066, 0.67, 0.1106], ["Mo", 0.6719, 0.1684, 0.0533], ["S", 0.3398, 0.8357, 0.9968], ["S", 0.3396, 0.8362, 0.1099], ["Mo", 0.8377, 0.5003, 0.0524], ["S", 0.5059, 0.1691, 0.9964], ["S", 0.5053, 0.1692, 0.11], ["Mo", 0.0053, 0.8355, 0.0528], ["S", 0.6709, 0.5017, 0.9961], ["S", 0.6723, 0.5018, 0.1095], ["Mo", 0.0054, 0.3351, 0.0534], ["S", 0.6721, 0.0021, 0.9965], ["S", 0.6729, 0.0027, 0.1101], ["O", 0.1341, 0.4069, 0.828], ["Al", 0.3415, 0.0552, 0.3446], ["Al", 0.6743, 0.5858, 0.4435], ["O", 0.0428, 0.6843, 0.2943], ["O", 0.7646, 0.3074, 0.5459], ["O", 0.0572, 0.9221, 0.4597], ["O", 0.5918, 0.4055, 0.7894], ["Al", 0.4451, 0.832, 0.3883], ["Al", 0.152, 0.0699, 0.4966], ["Al", 0.5324, 0.9518, 0.8011], ["Si", 0.0226, 0.9317, 0.59], ["O", 0.4713, 0.5832, 0.5931], ["Al", 0.9369, 0.2749, 0.2963], ["O", 0.4888, 0.2524, 0.5617], ["O", 0.5032, 0.5501, 0.8216], ["O", 0.4433, 0.6897, 0.429], ["Al", 0.8441, 0.3688, 0.6675], ["Al", 0.4489, 0.623, 0.7736], ["O", 0.3172, 0.4414, 0.7566], ["O", 0.2425, 0.1588, 0.3241], ["O", 0.6099, 0.9027, 0.6019], ["O", 0.193, 0.5303, 0.4377], ["O", 0.3131, 0.1031, 0.4691], ["O", 0.444, 0.2339, 0.3771], ["Al", 0.9824, 0.628, 0.4532], ["Al", 0.9311, 0.5025, 0.2949], ["O", 0.3861, 0.8843, 0.4414], ["O", 0.9135, 0.4383, 0.8198], ["Al", 0.0594, 0.0605, 0.3138], ["Al", 0.3044, 0.7086, 0.4693], ["O", 0.2252, 0.3263, 0.585], ["Al", 0.0753, 0.997, 0.6957], ["O", 0.1349, 0.2145, 0.4943], ["O", 0.6306, 0.9072, 0.3713], ["O", 0.0555, 0.208, 0.284], ["O", 0.0016, 0.9194, 0.2695], ["Si", 0.1486, 0.5802, 0.6797], ["Al", 0.7489, 0.3277, 0.4291], ["O", 0.0777, 0.1548, 0.6878], ["Al", 0.9559, 0.8431, 0.4076], ["Al", 0.6521, 0.2974, 0.7634], ["O", 0.2437, 0.9236, 0.2994], ["O", 0.9484, 0.8983, 0.7391], ["O", 0.4743, 0.0018, 0.3503], ["O", 0.9171, 0.4463, 0.4552], ["O", 0.2347, 0.7254, 0.8816], ["O", 0.7016, 0.254, 0.3691], ["Al", 0.809, 0.1467, 0.8003], ["O", 0.8036, 0.1168, 0.3154], ["Al", 0.7504, 0.9048, 0.6319], ["O", 0.2227, 0.9884, 0.7161], ["O", 0.7244, 0.7396, 0.6449], ["O", 0.3708, 0.1033, 0.6395], ["O", 0.6772, 0.3306, 0.6414], ["O", 0.3792, 0.9601, 0.7795], ["O", 0.6582, 0.5734, 0.2241], ["O", 0.8309, 0.602, 0.761], ["Si", 0.9295, 0.1505, 0.6961], ["Al", 0.7838, 0.6667, 0.5347], ["Al", 0.949, 0.7735, 0.7794], ["O", 0.0276, 0.4543, 0.9081], ["O", 0.7067, 0.4653, 0.4068], ["Al", 0.4487, 0.2624, 0.4434], ["O", 0.9461, 0.9614, 0.3626], ["O", 0.2505, 0.5268, 0.6598], ["O", 0.5925, 0.2605, 0.4661], ["O", 0.6311, 0.6515, 0.504], ["O", 0.1039, 0.5173, 0.7377], ["Al", 0.767, 0.8631, 0.7545], ["O", 0.5029, 0.213, 0.7234], ["O", 0.4, 0.751, 0.7755], ["O", 0.7977, 0.9852, 0.6952], ["Si", 0.9903, 0.3772, 0.8552], ["O", 0.5051, 0.9163, 0.8634], ["Al", 0.6296, 0.1638, 0.5085], ["Al", 0.1767, 0.5174, 0.3732], ["O", 0.7061, 0.9625, 0.7879], ["O", 0.2147, 0.9361, 0.3861], ["Al", 0.6097, 0.5775, 0.6253], ["O", 0.2654, 0.7042, 0.3589], ["O", 0.3272, 0.4742, 0.5036], ["O", 0.9371, 0.7974, 0.5569], ["O", 0.9995, 0.5294, 0.654], ["O", 0.4717, 0.4152, 0.6545], ["O", 0.8847, 0.2086, 0.8566], ["O", 0.8323, 0.6218, 0.4799], ["O", 0.9169, 0.3779, 0.2538], ["Al", 0.1093, 0.8389, 0.2575], ["O", 0.9557, 0.218, 0.754], ["Al", 0.9035, 0.3329, 0.5043], ["Al", 0.1345, 0.3834, 0.7664], ["O", 0.7024, 0.535, 0.5799], ["O", 0.5248, 0.4389, 0.3208], ["Al", 0.6378, 0.3764, 0.3517], ["O", 0.7655, 0.4859, 0.307], ["Al", 0.4123, 0.3741, 0.7968], ["Al", 0.3304, 0.4468, 0.6279], ["Al", 0.2406, 0.9169, 0.4487], ["Al", 0.1526, 0.7776, 0.3478], ["O", 0.7333, 0.7465, 0.3069], ["O", 0.2798, 0.4243, 0.3724], ["Al", 0.672, 0.5764, 0.2862], ["Al", 0.9453, 0.5299, 0.7659], ["O", 0.7647, 0.7499, 0.4098], ["O", 0.651, 0.1527, 0.7918], ["O", 0.6175, 0.6903, 0.7455], ["Al", 0.661, 0.3594, 0.5782], ["Al", 0.2599, 0.7843, 0.7607], ["O", 0.3167, 0.8839, 0.601], ["Al", 0.4977, 0.2656, 0.663], ["O", 0.7712, 0.1882, 0.4688], ["Al", 0.4597, 0.875, 0.5724], ["O", 0.9997, 0.7066, 0.3933], ["O", 0.1762, 0.0283, 0.5581], ["Al", 0.6777, 0.5985, 0.791], ["O", 0.3087, 0.195, 0.7956], ["Al", 0.3704, 0.0725, 0.5746], ["O", 0.8109, 0.3781, 0.7298], ["O", 0.0196, 0.4315, 0.3389], ["O", 0.4895, 0.0261, 0.538], ["O", 0.8086, 0.7753, 0.8116], ["Al", 0.6593, 0.0788, 0.3498], ["Al", 0.3483, 0.5025, 0.4357], ["O", 0.1378, 0.8335, 0.1973], ["Al", 0.7474, 0.8434, 0.3586], ["Al", 0.473, 0.6238, 0.5315], ["Al", 0.3505, 0.0955, 0.7587], ["O", 0.0583, 0.3834, 0.5322], ["Al", 0.3603, 0.3313, 0.3477], ["O", 0.4, 0.7362, 0.5273], ["O", 0.9237, 0.9953, 0.604], ["O", 0.8901, 0.24, 0.6607], ["Al", 0.2546, 0.9162, 0.6575], ["Si", 0.1812, 0.3457, 0.5311], ["O", 0.2322, 0.7553, 0.6925], ["O", 0.0838, 0.9048, 0.6417], ["O", 0.085, 0.7279, 0.7794], ["O", 0.4734, 0.4374, 0.4375], ["O", 0.1534, 0.7395, 0.4771], ["H", 0.122, 0.2502, 0.2577], ["H", 0.2113, 0.8188, 0.1852], ["H", 0.8993, 0.8531, 0.2758], ["H", 0.6521, 0.4978, 0.2048], ["H", 0.3377, 0.7856, 0.8786], ["H", 0.1083, 0.5491, 0.9044], ["H", 0.2064, 0.7862, 0.8967], ["H", 0.582, 0.9264, 0.883]]}, "structure_after_r2scan": {"lattice_angstrom": [[11.0, 0.0, 0.0], [-5.5, 9.526, 0.0], [0.0, 0.0, 27.351]], "sites_fractional": [["Mo", 0.1815, 0.6542, 0.0479], ["S", 0.8466, 0.3192, 0.991], ["S", 0.848, 0.3208, 0.1051], ["Mo", 0.3479, 0.988, 0.0476], ["S", 0.0148, 0.6547, 0.9909], ["S", 0.0135, 0.6531, 0.1044], ["Mo", 0.1817, 0.1552, 0.0472], ["S", 0.8484, 0.8212, 0.9906], ["S", 0.8489, 0.8215, 0.1051], ["Mo", 0.3498, 0.4884, 0.0486], ["S", 0.0143, 0.155, 0.9904], ["S", 0.0153, 0.1546, 0.1047], ["Mo", 0.5149, 0.8209, 0.0481], ["S", 0.1845, 0.4878, 0.992], ["S", 0.1815, 0.4877, 0.1053], ["Mo", 0.5148, 0.3208, 0.0478], ["S", 0.1815, 0.9878, 0.9903], ["S", 0.1816, 0.9895, 0.1042], ["Mo", 0.682, 0.655, 0.048], ["S", 0.3492, 0.3226, 0.9907], ["S", 0.3482, 0.3202, 0.105], ["Mo", 0.8483, 0.9877, 0.0477], ["S", 0.5152, 0.6547, 0.991], ["S", 0.5164, 0.6554, 0.1055], ["Mo", 0.6811, 0.154, 0.0481], ["S", 0.3482, 0.8208, 0.9908], ["S", 0.3476, 0.8213, 0.105], ["Mo", 0.8478, 0.4867, 0.0475], ["S", 0.515, 0.1542, 0.9907], ["S", 0.5142, 0.1541, 0.105], ["Mo", 0.015, 0.8215, 0.0478], ["S", 0.6813, 0.4878, 0.9907], ["S", 0.6816, 0.4874, 0.1047], ["Mo", 0.0146, 0.3212, 0.0478], ["S", 0.681, 0.9874, 0.9908], ["S", 0.6819, 0.9875, 0.1051], ["O", 0.1314, 0.4095, 0.8295], ["Al", 0.3379, 0.0577, 0.346], ["Al", 0.6719, 0.5897, 0.4458], ["O", 0.0406, 0.6856, 0.2966], ["O", 0.7619, 0.311, 0.5473], ["O", 0.0546, 0.9258, 0.4618], ["O", 0.591, 0.4092, 0.7919], ["Al", 0.4421, 0.8358, 0.3904], ["Al", 0.1502, 0.0732, 0.4987], ["Al", 0.5331, 0.9564, 0.8016], ["Si", 0.022, 0.9332, 0.5922], ["O", 0.4692, 0.5868, 0.5955], ["Al", 0.9341, 0.2767, 0.2986], ["O", 0.4868, 0.2543, 0.5635], ["O", 0.5011, 0.5543, 0.8226], ["O", 0.4404, 0.6936, 0.4316], ["Al", 0.8434, 0.3742, 0.6691], ["Al", 0.4482, 0.6263, 0.7742], ["O", 0.3156, 0.4439, 0.7579], ["O", 0.2391, 0.1608, 0.3264], ["O", 0.6102, 0.9064, 0.6029], ["O", 0.1903, 0.5333, 0.4398], ["O", 0.3107, 0.1067, 0.4709], ["O", 0.4404, 0.2376, 0.3794], ["Al", 0.98, 0.6312, 0.455], ["Al", 0.9272, 0.5045, 0.2971], ["O", 0.3842, 0.8886, 0.4435], ["O", 0.9107, 0.4431, 0.8205], ["Al", 0.0563, 0.0625, 0.3154], ["Al", 0.3027, 0.7128, 0.4712], ["O", 0.2232, 0.3309, 0.5876], ["Al", 0.0748, 0.0027, 0.6976], ["O", 0.1342, 0.2186, 0.4968], ["O", 0.627, 0.9109, 0.3745], ["O", 0.052, 0.2096, 0.2855], ["O", 0.002, 0.9231, 0.2709], ["Si", 0.1487, 0.5873, 0.6827], ["Al", 0.7459, 0.331, 0.4308], ["O", 0.0772, 0.1603, 0.6894], ["Al", 0.9531, 0.8468, 0.4096], ["Al", 0.6512, 0.3014, 0.7655], ["O", 0.2405, 0.9258, 0.3009], ["O", 0.9455, 0.9035, 0.7403], ["O", 0.4716, 0.0059, 0.3521], ["O", 0.9142, 0.4494, 0.4569], ["O", 0.2366, 0.7377, 0.8525], ["O", 0.6985, 0.2579, 0.3708], ["Al", 0.8083, 0.1506, 0.802], ["O", 0.8029, 0.1194, 0.3194], ["Al", 0.7507, 0.9087, 0.6331], ["O", 0.2211, 0.9949, 0.7186], ["O", 0.7243, 0.7437, 0.6462], ["O", 0.3689, 0.1074, 0.642], ["O", 0.6751, 0.3341, 0.6433], ["O", 0.3782, 0.9639, 0.7815], ["O", 0.6591, 0.5814, 0.226], ["O", 0.8266, 0.6055, 0.7607], ["Si", 0.9285, 0.1555, 0.6976], ["Al", 0.7823, 0.6701, 0.5369], ["Al", 0.9443, 0.7766, 0.7798], ["O", 0.0273, 0.4661, 0.9078], ["O", 0.7023, 0.4682, 0.409], ["Al", 0.4465, 0.2665, 0.4455], ["O", 0.9431, 0.9634, 0.3643], ["O", 0.2501, 0.5335, 0.6621], ["O", 0.5896, 0.2624, 0.4677], ["O", 0.6297, 0.6567, 0.5067], ["O", 0.1028, 0.5217, 0.7402], ["Al", 0.7648, 0.8663, 0.7559], ["O", 0.5012, 0.2166, 0.7259], ["O", 0.4039, 0.757, 0.7759], ["O", 0.7967, 0.9905, 0.6959], ["Si", 0.9879, 0.383, 0.8561], ["O", 0.5038, 0.9201, 0.8637], ["Al", 0.6268, 0.1663, 0.5101], ["Al", 0.1744, 0.5206, 0.3754], ["O", 0.7065, 0.9671, 0.789], ["O", 0.2125, 0.939, 0.388], ["Al", 0.6082, 0.5811, 0.6273], ["O", 0.2631, 0.7079, 0.3613], ["O", 0.3246, 0.4788, 0.5062], ["O", 0.9371, 0.7974, 0.5597], ["O", 0.9991, 0.5361, 0.657], ["O", 0.4703, 0.4191, 0.6568], ["O", 0.8823, 0.2146, 0.8584], ["O", 0.8301, 0.625, 0.482], ["O", 0.9092, 0.3774, 0.2567], ["Al", 0.1066, 0.8383, 0.2587], ["O", 0.9544, 0.2221, 0.7556], ["Al", 0.9009, 0.3352, 0.5057], ["Al", 0.1336, 0.3873, 0.7681], ["O", 0.6993, 0.5374, 0.5818], ["O", 0.5204, 0.44, 0.3221], ["Al", 0.635, 0.3809, 0.3535], ["O", 0.7629, 0.4908, 0.3094], ["Al", 0.4114, 0.3778, 0.799], ["Al", 0.3286, 0.4513, 0.6307], ["Al", 0.2384, 0.9206, 0.4504], ["Al", 0.1499, 0.7812, 0.3493], ["O", 0.7218, 0.7462, 0.3103], ["O", 0.2784, 0.4277, 0.3748], ["Al", 0.6676, 0.5791, 0.288], ["Al", 0.9422, 0.5348, 0.7666], ["O", 0.7621, 0.7543, 0.4125], ["O", 0.6504, 0.1566, 0.7933], ["O", 0.6163, 0.6932, 0.7461], ["Al", 0.6584, 0.3621, 0.58], ["Al", 0.2572, 0.7841, 0.7674], ["O", 0.3171, 0.8881, 0.6042], ["Al", 0.4959, 0.2693, 0.6656], ["O", 0.7687, 0.1907, 0.4705], ["Al", 0.4583, 0.8788, 0.5747], ["O", 0.9969, 0.7101, 0.3954], ["O", 0.175, 0.0303, 0.5601], ["Al", 0.6752, 0.6018, 0.7923], ["O", 0.3093, 0.1992, 0.7988], ["Al", 0.3692, 0.0751, 0.5773], ["O", 0.8086, 0.3817, 0.7312], ["O", 0.0178, 0.4345, 0.341], ["O", 0.4874, 0.029, 0.54], ["O", 0.8057, 0.7776, 0.8127], ["Al", 0.6563, 0.0822, 0.3522], ["Al", 0.3458, 0.5061, 0.4381], ["O", 0.1266, 0.8252, 0.1985], ["Al", 0.7437, 0.8473, 0.3612], ["Al", 0.4711, 0.6284, 0.5339], ["Al", 0.3492, 0.0991, 0.7615], ["O", 0.0551, 0.3856, 0.5342], ["Al", 0.3566, 0.3331, 0.3492], ["O", 0.3973, 0.7401, 0.5296], ["O", 0.9232, 0.9984, 0.6047], ["O", 0.8906, 0.2464, 0.6622], ["Al", 0.2541, 0.9202, 0.6609], ["Si", 0.1794, 0.3496, 0.5336], ["O", 0.2312, 0.7607, 0.6967], ["O", 0.083, 0.9087, 0.6443], ["O", 0.0784, 0.7311, 0.7799], ["O", 0.4716, 0.4421, 0.4406], ["O", 0.1511, 0.7428, 0.4787], ["H", 0.1181, 0.2509, 0.259], ["H", 0.1803, 0.7873, 0.1845], ["H", 0.8991, 0.8586, 0.2744], ["H", 0.6565, 0.5123, 0.2041], ["H", 0.3357, 0.7956, 0.8645], ["H", 0.11, 0.5581, 0.9026], ["H", 0.1912, 0.7884, 0.8642], ["H", 0.5761, 0.9325, 0.8862]]}, "definitions": "The barrier for holes is the channel's valence edge less the insulator's, and that for electrons is the insulator's conduction edge less the channel's. By our own rule, the glass's valence edge passes over one filled level for every 20 anions, which in oxides usually puts it 0.2 to 0.7 eV under the highest, and with nitrogen can put it further. Its conduction edge passes over up to as many empty levels that are spread over fewer than ten atoms.", "run_times": ["r²SCAN and HSE06 on the channel in our DFT code, 2 runs (3 to 12 atoms): 8 to 30 s each on 16 vCPUs (AMD EPYC, Intel Xeon).", "melt, quench and vibrations of the glass with PET-MAD, 6 runs (125 atoms): 2,697 to 4,099 s each on 4 vCPUs (AMD EPYC).", "r²SCAN relaxation of the glass in our DFT code, 6 runs (125 atoms): 99 to 333 s each on 16 vCPUs (AMD EPYC, Intel Xeon).", "levels of the glass in our DFT code, once with HSE06 and twice with dielectric-dependent PBE0, 6 runs (125 atoms): 133 to 356 s each on 16 vCPUs (AMD EPYC, Intel Xeon).", "melt and quench of the film with PET-MAD, 16 runs (147 atoms): 881 to 2,013 s each on 4 vCPUs (Intel Xeon).", "relaxation of the sheet on the film with PET-MAD and D3, 16 runs (183 atoms): 422 to 798 s each on 4 vCPUs (AMD EPYC).", "r²SCAN+rVV10 relaxation of the stack in our DFT code, 16 runs (183 atoms): 65 to 716 s each on 16 vCPUs (AMD EPYC, Intel Xeon)."]}